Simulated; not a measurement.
{"formula": "Ca2Fe2Ni15", "space_group": "R-3m", "property": "band gap", "method": {"name": "HSE06, without phonons or spin–orbit coupling", "program": "dft", "known_error": "In our tests HSE06 closed several narrow gaps, of up to 0.3 eV, and an optical one of 0.75 eV. A zero can also be false where the real crystal has a lower symmetry."}, "notes": ["The remaining notes are on the crystal's structure and ground state.", "r²SCAN puts the magnetic metals Cr, Fe and Co too low in energy beside many of their compounds, so one that has been made can seem unstable, most of all where that element is among its competing phases.", "r²SCAN can give a metal moments that are too large, or that the real one lacks, and can choose the wrong order."], "values": {"band_gap_eV": 0.0}, "structure": {"cell": {"a": 8.271, "c": 12.027}, "sites": [["Ca", "6c", 0, 0, 0.3456], ["Fe", "6c", 0, 0, 0.0954], ["Ni", "9d", 0.5, 0, 0.5], ["Ni", "18f", 0.2932, 0, 0], ["Ni", "18h", 0.1638, 0.8362, 0.1775]], "relaxed_in": "r²SCAN", "starting_structure": "a calculated one from the Alexandria database"}, "ground_state": {"method": "r²SCAN", "program": "dft", "energy_above_hull_meV_per_atom": 38, "band_gap_eV": 0.0, "magnetic_order": "ferromagnetic"}, "notes_on_the_results": {"notes": ["Neither spin has a gap at the Fermi level in HSE06."]}, "run_times": {"this_property": ["HSE06 single point with band energies (19 atoms, 80 k-points, bands at 10 k-points, spin-polarised): 1.9 min on 32 vCPUs (AMD EPYC).", "HSE06 single point (19 atoms, 80 k-points, spin-polarised): 2.6 min on 16 vCPUs (AMD EPYC).", "Together these used 1.7 vCPU-hours."]}}